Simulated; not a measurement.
{"formula": "Y2CoGeO6", "space_group": "P2_1/c", "property": "magnetic ordering temperature, exchange couplings and magnons", "method": {"name": "r²SCAN+U (U = 2.3 eV on Co) fit to collinear orders' energies, with a classical Monte Carlo", "program": "The DFT code and UppASD 6.0.2", "known_error": "On oxides and fluorides with a U it was mostly too low, and came within a quarter of the measured ordering temperature for 7 of 9 in our first test but only 1 of 11 in a second, where it gave 0.1 to 2 times the measured one, and it was far too high for a ferromagnetic iodide."}, "notes": ["The couplings are from the energies of collinear orders, with the relaxed crystal held. 18 runs were made, in cells of up to 40 atoms. The k-meshes have 24 to 48 points.", "The Curie–Weiss temperature is much rougher than an ordering temperature, and can have the wrong sign where couplings compete.", "A coupling's neighbours are the number of such pairs that an atom of its first site has, on average.", "With the same couplings, quantum spins S would have mean-field and Curie–Weiss temperatures (S + 1)/S times as large as these classical ones.", "With a U the couplings and magnons may still be too strong. Classical spins order too low, which can hide that in the temperature.", "The remaining notes are on the crystal's structure and ground state.", "In our tests on oxides, the gap in r²SCAN with a U missed measured ones by 0.5 eV on average, and was about as often too wide as too narrow.", "r²SCAN+U can choose the wrong magnetic order, or give one to a crystal that really has none."], "caution": "Some of these results are doubtful; see the notes after them.", "values": {"neel_temperature_K": 4.6, "mean_field_temperature_K": 8.8, "curie_weiss_temperature_K": -17, "model_keeps_the_order": true, "magnon_bandwidth_meV": 2.2, "fastest_magnon_speed_km_per_s": 1.3, "mean_spins_with_what_they_induce_μB": {"Co": 3.0}, "chief_couplings": [{"pair": "Co–Co", "distance_Å": 5.26, "neighbours": 2, "spins": "opposed", "J_meV": -0.57}, {"pair": "Co–Co", "distance_Å": 5.36, "neighbours": 4, "spins": "half opposed", "J_meV": -0.22}, {"pair": "Co–Co", "distance_Å": 5.39, "neighbours": 4, "spins": "half opposed", "J_meV": -0.35}, {"pair": "Co–Co", "distance_Å": 5.59, "neighbours": 2, "spins": "opposed", "J_meV": -0.51}, {"pair": "Co–Co", "distance_Å": 7.53, "neighbours": 2, "spins": "parallel", "J_meV": 0.02}, {"pair": "Co–Co", "distance_Å": 7.68, "neighbours": 2, "spins": "parallel", "J_meV": 0.04}]}, "structure": {"cell": {"a": 5.263, "b": 5.591, "c": 9.149, "beta": 124.62}, "sites": [["Y", "4e", 0.2293, 0.0707, 0.7493], ["Co", "2a", 0, 0, 0], ["Ge", "2d", 0.5, 0, 0.5], ["O", "4e", 0.1544, 0.1821, 0.4481], ["O", "4e", 0.2627, 0.7108, 0.4397], ["O", "4e", 0.3731, 0.0396, 0.2621]], "relaxed_in": "r²SCAN+U (U = 2.3 eV on Co)", "starting_structure": "a calculated one from the Alexandria database"}, "ground_state": {"method": "r²SCAN+U", "program": "dft", "energy_above_hull_meV_per_atom": 0, "magnetic_order": "antiferromagnetic"}, "notes_on_the_results": {"notes": ["They are fitted to E = −Σ J e·e over pairs of unit vectors, so a positive J favours parallel spins. There are 7 couplings, out to 9.1 Å, which take in those of longer bonds. Of the couplings, 1 is too small to tell from none, and taken as none. The fit has no separate term for 2 bonds within that reach, the shortest at 7.68 Å, so their couplings are either missing or taken in by others. The fit misses the energies by 0.00 meV per spin, where those energies span 3.3 meV per spin.", "All of one atom's couplings add up to: Co +2.28 meV. In such a sum each counts as positive where it favours this order. In the model, parallel spins lie 3.3 meV per spin above this order, with the structure held.", "In the model this order is stable against every small turn, so no spiral, canting or other order lies lower.", "Couplings that oppose this order cancel 33% of those that favour it. The Monte Carlo's figure is sensitive to errors in that share.", "The magnons are from linear spin-wave theory without anisotropy. The lowest branch's long waves travel at up to 0.69 km/s. Another branch, with little or no gap, reaches 1.3 km/s, by the same theory in our own scripts. The second is taken as the magnons' speed."]}, "run_times": {"this_property": ["r²SCAN+U single point, 17 runs (spin-polarised): from 9 s (20 atoms, 48 k-points) to 29 s (40 atoms, 24 k-points) on 16 vCPUs (AMD EPYC), summing to 5.9 min.", "r²SCAN+U single point (20 atoms, 48 k-points, spin-polarised): 25 s on 4 vCPUs (AMD EPYC).", "UppASD, classical Heisenberg Monte Carlo temperature scan with the model's ground state and spin waves (4 spins and 32 couplings per cell, supercells of some thousands of spins): 29 s on 16 vCPUs (AMD EPYC).", "Together these used 1.7 vCPU-hours."]}}